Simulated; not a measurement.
{"formula": "BP", "crystal": "BP", "space_group": "F-43m", "property": "how much a point defect lowers the lattice thermal conductivity", "of": {"defect": "Ni on B's site", "site": "4a (0, 0, 0)", "charge": -1, "unpaired_electrons": 2, "guest's_distance_from_that_site_in_r²SCAN_Å": 0.09, "masses_amu": {"Ni": 58.7, "B": 10.8}, "1e20_per_cm3_as_percent_of_the_atoms": 0.12}, "series": ["Defects on B's site in BP, at a charge of −1, as scatterers of heat", "Ni on B's site in BP, at each charge, as a scatterer of heat", "Ni on B's site in different crystals, at a charge of −1, as a scatterer of heat"], "method": {"programs": "VASP 6.6.1 for the forces, phono3py 4.13 for three-phonon scattering and the Boltzmann equation, FourPhonon 1.3 for four-phonon scattering, and our own scripts for the sum over the three lowest branches, isotope scattering (by Tamura's formula), relaxations, force constants and T-matrix", "steps": ["The defect's spin and starting structure were taken from a separate search of ours in VASP, among several structures. By that search's energies in r²SCAN, set against HSE06's band edges, this is its stable charge for Fermi levels from 1.18 to 1.96 eV above the valence-band top, in a gap of 1.96 eV.", "It was relaxed in r²SCAN in supercells of 64 and 216 sites, and from r²SCAN's structure in HSE06 and in PBEsol in 64, each at that method's own lattice constants, in a uniform background charge, with its spin held. Since one k-point can distort a defect in the small supercell, r²SCAN relaxed it there with 4 symmetric ones, and the force that one alone then leaves was taken out of the other two methods' relaxations. Its distances and stretching constants are given for the large supercell in r²SCAN, and for the small one in the other two. ", "In each of those, force constants were calculated for the guest and its first neighbours, and for any far-moved or spin-bearing atoms and their neighbours, by moves of ±0.02 Å, with symmetry used for equivalent atoms. In r²SCAN's small supercell that was done for the nearest 17 atoms, out to about the second neighbours, and every method takes the outer ones' part from there. HSE06 and PBEsol take the change from the small supercell to the large one from r²SCAN. Further out, to about 9 Å, the change in the force constants comes from the defect's strain and the pure crystal's third-order constants.", "Each phonon's rate of scattering is the T-matrix's, which holds to all orders for one defect in an endless crystal (after Mingo and others, 2010). It's averaged over the defect's orientations, multiplied by the concentration, and added to the phonon's other rates. A rate that is given for a frequency is a weighted mean over the phonons within about 12% of it, each scaled to it as the fourth power (or within about 20% and as the square, for the pure crystal's). So near a sharp resonance it can be far from the rate at that very frequency. Mass and bonds interfere, so their separate parts don't add up to the whole. A resonance here is a frequency at which one scattering channel's phase shift rises through an odd multiple of π/2, where that channel scatters as strongly as it can. It may be sharp or very broad, and is counted only if the shift goes on by at least 0.1π before it falls back. The shifts are found with the crystal's spectrum smoothed over about 0.2% of its highest frequency, so a resonance that needs a sharper feature of that spectrum, such as a flat band's edge, isn't counted. In 200 tests on coarser grids of frequencies and wavevectors, 96% gave the same result within 3%. In the others the lowest resonance moved by up to 60%, or was found on only one grid.", "The pure crystal was relaxed in each method, at 0 K and with no thermal expansion. HSE06's was relaxed in r²SCAN with the hybrid's change in the forces and stress added, as found in a supercell of 64 atoms.", "Its harmonic force constants come from moving each atom by ±0.02 Å, in r²SCAN in a supercell of 216 atoms. HSE06's and PBEsol's are those, plus the method's own difference from r²SCAN in 64 atoms. Each supercell has one k-point, away from Γ, and a cutoff of 420 eV. The dipoles' long-range part has VASP's Born charges in PBEsol, and the electronic permittivity in r²SCAN from our DFT code.", "Its third- and fourth-order constants were fitted to the forces in small, randomly shaken supercells, in r²SCAN and in PBEsol. HSE06 has no fit of its own. It takes r²SCAN's, with the third order multiplied by 1.04, the ratio of the two methods' cubic forces in one shaken supercell.", "The conductivity is the lattice's alone, with three-phonon, four-phonon and natural isotope scattering, and is a mean over directions unless one is named. Relaxation times were summed over a mesh of 29,791 wavevectors, except in the three lowest branches, which our own script summed over 6,000 distinct ones that crowd towards Γ. There the three- and four-phonon rates are interpolated, with the three-phonon ones near Γ calculated on meshes two and four times as fine. For longer waves than were calculated, both are taken to fall as the square of the frequency. What the full solution of the Boltzmann equation adds to the relaxation times' result was taken from a mesh of 9,261 wavevectors, and the tunnelling between branches was added."], "known_error": "This method missed our pass mark against measurements at 300 K. For 11 impurities that give few free carriers, r²SCAN's added thermal resistivity is typically off by a factor of 1.6, either way, where the mark was 1.5. The worst three are off by 2.5 to 3, and the conductivity itself typically by 22%. Of 21 pairs of their samples that differ clearly, 15 are in the right order. A twelfth impurity gave no result. It's much worse for dopants that give free carriers. For five in Si, 3C-SiC and GaN, the measured added resistivity is typically four times r²SCAN's, and can be far more, probably because the carriers' own scattering is left out. So these values aren't those of a crystal with that many free carriers. The change in the force constants is cut off beyond the nearest atoms, in every method alike. Against r²SCAN's own forces for a frozen sound wave, on ten dopants, that put the bonds' part of the scattering off by about 10% in the middle of the acoustic band, and by a typical factor of 1.5 (2.7 at worst) at the lowest frequencies tested, either way. Against published calculations of 12 defects, r²SCAN's added resistivity is within 40% for nine. For three shallow dopants it's about two to four times smaller than theirs, which we haven't explained."}, "results": {"r²SCAN": {"mean_conductivity_at_300_K_without_free_carriers_W_per_m_K": {"pure": 452, "1e17 per cm³": 444, "1e18 per cm³": 404, "1e19 per cm³": 267, "1e20 per cm³": 99.7, "1e21 per cm³": 24.9}, "defects_per_cm3_that_lower_it_by": {"a tenth": 9.2e+17, "half": 1.7e+19}, "with_1e20_defects_per_cm3": {"fall_at_300_K_percent": 78, "added_thermal_resistivity_at_300_K_m_K_per_kW": 7.8, "conductivity_at_300_K_with_part_of_the_scattering_W_per_m_K": {"the change of mass alone": 184, "the change of the bonds alone": 117}, "other_conductivities_W_per_m_K": {"at 200 K": {"pure": 903, "with_defects": 130}, "at 400 K": {"pure": 297, "with_defects": 83.5}, "at 600 K": {"pure": 177, "with_defects": 64.9}, "with boundaries that limit free paths to 20 nm, at 300 K": {"pure": 34.1, "with_defects": 25.0}, "with boundaries that limit free paths to 100 nm, at 300 K": {"pure": 105, "with_defects": 50.2}, "with boundaries that limit free paths to 1000 nm, at 300 K": {"pure": 272, "with_defects": 70.9}}, "below_which_half_of_the_heat_is_carried_by_relaxation_times_at_300_K": {"frequency_THz": {"pure": 5.7}, "free_path_nm": {"pure": 540}}, "mean_scattering_rates_of_phonons_at_300_K_per_ns": {"1.5 THz": {"by_the_defects": 4.8, "by_their_mass_alone": 0.089, "by_their_bonds_alone": 3.3, "in_the_pure_crystal": 2.3}, "2 THz": {"by_the_defects": 46, "by_their_mass_alone": 0.31, "by_their_bonds_alone": 17, "in_the_pure_crystal": 4.8}, "3 THz": {"by_the_defects": 250, "by_their_mass_alone": 2.1, "by_their_bonds_alone": 610, "in_the_pure_crystal": 7.2}, "4 THz": {"by_the_defects": 60, "by_their_mass_alone": 11, "by_their_bonds_alone": 250, "in_the_pure_crystal": 6.8}, "6 THz": {"by_the_defects": 170, "by_their_mass_alone": 190, "by_their_bonds_alone": 70, "in_the_pure_crystal": 15}, "8 THz": {"by_the_defects": 130, "by_their_mass_alone": 85, "by_their_bonds_alone": 120, "in_the_pure_crystal": 36}}}, "the_guest's_neighbours": [{"to": "1 P", "distance_Å": 2.1, "stretching_constant_eV_per_Å2": 12.8}, {"to": "3 P", "distance_Å": 2.11, "stretching_constant_eV_per_Å2": 11.7}], "B's_neighbours_in_the_pure_crystal": [{"to": "4 P", "distance_Å": 1.96, "stretching_constant_eV_per_Å2": 9.3}], "principal_stiffnesses_against_moving_that_atom_alone_eV_per_Å2": {"Ni": [15.6, 15.6, 23.0], "B in the pure crystal": [19.9, 19.9, 19.9]}}, "HSE06": {"mean_conductivity_at_300_K_without_free_carriers_W_per_m_K": {"pure": 513, "1e17 per cm³": 500, "1e18 per cm³": 455, "1e19 per cm³": 292, "1e20 per cm³": 89.5, "1e21 per cm³": 13.7}, "defects_per_cm3_that_lower_it_by": {"a tenth": 8.3e+17, "half": 1.4e+19}, "with_1e20_defects_per_cm3": {"fall_at_300_K_percent": 83, "added_thermal_resistivity_at_300_K_m_K_per_kW": 9.2, "conductivity_at_300_K_with_part_of_the_scattering_W_per_m_K": {"the change of mass alone": 200, "the change of the bonds alone": 112}, "other_conductivities_W_per_m_K": {"at 200 K": {"pure": 1010, "with_defects": 92.2}, "at 400 K": {"pure": 339, "with_defects": 81.3}, "at 600 K": {"pure": 202, "with_defects": 67.2}, "with boundaries that limit free paths to 20 nm, at 300 K": {"pure": 35.3, "with_defects": 25.7}, "with boundaries that limit free paths to 100 nm, at 300 K": {"pure": 112, "with_defects": 53.0}, "with boundaries that limit free paths to 1000 nm, at 300 K": {"pure": 305, "with_defects": 78.7}}, "below_which_half_of_the_heat_is_carried_by_relaxation_times_at_300_K": {"frequency_THz": {"pure": 5.9}, "free_path_nm": {"pure": 550}}, "mean_scattering_rates_of_phonons_at_300_K_per_ns": {"1.5 THz": {"by_the_defects": 27, "by_their_mass_alone": 0.087, "by_their_bonds_alone": 91, "in_the_pure_crystal": 2.2}, "2 THz": {"by_the_defects": 22, "by_their_mass_alone": 0.3, "by_their_bonds_alone": 60, "in_the_pure_crystal": 4.2}, "3 THz": {"by_the_defects": 21, "by_their_mass_alone": 2.0, "by_their_bonds_alone": 46, "in_the_pure_crystal": 6.2}, "4 THz": {"by_the_defects": 34, "by_their_mass_alone": 10, "by_their_bonds_alone": 41, "in_the_pure_crystal": 6.6}, "6 THz": {"by_the_defects": 160, "by_their_mass_alone": 180, "by_their_bonds_alone": 53, "in_the_pure_crystal": 12}, "8 THz": {"by_the_defects": 140, "by_their_mass_alone": 84, "by_their_bonds_alone": 120, "in_the_pure_crystal": 32}}}, "lowest_resonance": {"frequency_THz": 0.68}, "the_guest's_neighbours": [{"to": "4 P", "distance_Å": 2.1, "stretching_constant_eV_per_Å2": 12.6}], "B's_neighbours_in_the_pure_crystal": [{"to": "4 P", "distance_Å": 1.96, "stretching_constant_eV_per_Å2": 10.1}], "principal_stiffnesses_against_moving_that_atom_alone_eV_per_Å2": {"Ni": [15.1, 15.1, 22.5], "B in the pure crystal": [21.0, 21.0, 21.0]}}, "PBEsol": {"mean_conductivity_at_300_K_without_free_carriers_W_per_m_K": {"pure": 475, "1e17 per cm³": 466, "1e18 per cm³": 417, "1e19 per cm³": 267, "1e20 per cm³": 100, "1e21 per cm³": 26.0}, "defects_per_cm3_that_lower_it_by": {"a tenth": 7.5e+17, "half": 1.4e+19}, "with_1e20_defects_per_cm3": {"fall_at_300_K_percent": 79, "added_thermal_resistivity_at_300_K_m_K_per_kW": 7.9, "conductivity_at_300_K_with_part_of_the_scattering_W_per_m_K": {"the change of mass alone": 189, "the change of the bonds alone": 116}, "other_conductivities_W_per_m_K": {"at 200 K": {"pure": 938, "with_defects": 133}, "at 400 K": {"pure": 314, "with_defects": 82.7}, "at 600 K": {"pure": 187, "with_defects": 63.6}, "with boundaries that limit free paths to 20 nm, at 300 K": {"pure": 33.5, "with_defects": 24.4}, "with boundaries that limit free paths to 100 nm, at 300 K": {"pure": 104, "with_defects": 48.7}, "with boundaries that limit free paths to 1000 nm, at 300 K": {"pure": 280, "with_defects": 68.6}}, "below_which_half_of_the_heat_is_carried_by_relaxation_times_at_300_K": {"frequency_THz": {"pure": 5.5}, "free_path_nm": {"pure": 600}}, "mean_scattering_rates_of_phonons_at_300_K_per_ns": {"1.5 THz": {"by_the_defects": 4.9, "by_their_mass_alone": 0.099, "by_their_bonds_alone": 3.5, "in_the_pure_crystal": 2.5}, "2 THz": {"by_the_defects": 44, "by_their_mass_alone": 0.35, "by_their_bonds_alone": 18, "in_the_pure_crystal": 4.5}, "3 THz": {"by_the_defects": 240, "by_their_mass_alone": 2.4, "by_their_bonds_alone": 620, "in_the_pure_crystal": 5.9}, "4 THz": {"by_the_defects": 73, "by_their_mass_alone": 13, "by_their_bonds_alone": 210, "in_the_pure_crystal": 6.4}, "6 THz": {"by_the_defects": 170, "by_their_mass_alone": 170, "by_their_bonds_alone": 94, "in_the_pure_crystal": 13}, "8 THz": {"by_the_defects": 120, "by_their_mass_alone": 73, "by_their_bonds_alone": 120, "in_the_pure_crystal": 41}}}, "the_guest's_neighbours": [{"to": "4 P", "distance_Å": 2.09, "stretching_constant_eV_per_Å2": 12.2}], "B's_neighbours_in_the_pure_crystal": [{"to": "4 P", "distance_Å": 1.96, "stretching_constant_eV_per_Å2": 9.5}], "principal_stiffnesses_against_moving_that_atom_alone_eV_per_Å2": {"Ni": [15.6, 15.6, 21.7], "B in the pure crystal": [19.6, 19.6, 19.6]}}}, "structure": {"host": {"cell_in_Å": {"r²SCAN": {"a": 4.532}, "HSE06": {"a": 4.516}, "PBEsol": {"a": 4.521}}, "sites_in_r²SCAN": [["B", "4a", 0.0, 0.0, 0.0], ["P", "4c", 0.25, 0.25, 0.25]], "starting_structure": "a measured one from the Crystallography Open Database"}, "the_guest's_place_in_r²SCAN_as_fractions_of_the_cell": [0.988, 0.988, 0.012], "nearby_atoms_in_r²SCAN_in_Å_from_the_guest_with_x_along_a_and_y_in_the_plane_of_a_and_b": [["Ni", 0.0, 0.0, 0.0], ["P", -1.21, -1.21, 1.21], ["P", 1.27, 1.27, 1.11], ["P", -1.11, 1.27, -1.27], ["P", 1.27, -1.11, -1.27], ["B", -2.26, -2.26, -0.03], ["B", 0.03, -2.26, 2.26], ["B", -2.26, 0.03, 2.26], ["B", -2.22, 0.06, -2.33], ["B", 2.33, 0.06, 2.22], ["B", 2.33, -2.22, -0.06], ["B", 0.06, -2.22, -2.33], ["B", -2.22, 2.33, -0.06], ["B", 0.06, 2.33, 2.22], ["B", 2.36, 2.36, -0.05], ["B", 0.05, 2.36, -2.36], ["B", 2.36, 0.05, -2.36]]}, "notes": {"on all the methods": ["These values are for this defect alone, spread at random, with no clusters or precipitates. The higher concentrations may be far more than the crystal can dissolve.", "A charged defect comes with free carriers or with other defects that balance its charge, and their own scattering is left out, as is any heat that carriers conduct. For a shallow dopant, the free carriers can scatter more than the dopant does.", "Scattering by the defect's spin, or by its hopping between equivalent distortions, is left out.", "Spin–orbit coupling is left out.", "In r²SCAN, the added resistivity at 1e20 per cm³ changes by 0.53% without the finest mesh of wavevectors, by relaxation times, and by 2.2% if the second neighbours' own force constants come from the strain alone.", "The pure crystal's own force constants and scattering rates were calculated once beforehand, in 77 core-hours, which the runs below leave out.", "VASP prints its BRMIX warning once in a charged cell's first, rough run, since that starts from neutral atoms' density. That one is harmless."], "on HSE06": ["The guest is held so loosely that it would move by 0.32 Å (root mean square) along its softest direction at 300 K, against 0.05 Å in the pure crystal. Harmonic force constants describe that poorly, so these values are rough."], "on PBEsol": ["Its highest filled level lies only 0.39 eV below the lowest empty one of that spin. The force constants are sensitive to that gap, and phonons may also scatter by exciting the electrons, which is left out."]}, "run_times": ["r²SCAN relaxation in VASP, 2 runs (64 to 216 atoms): 1,111 to 1,538 s each on 32 vCPUs (AMD EPYC, Intel Xeon).", "r²SCAN relaxation in VASP (64 atoms): 323 s on 16 vCPUs (AMD EPYC).", "r²SCAN force constants in VASP (64 atoms): 1,568 s on 16 vCPUs (AMD EPYC).", "the change in the force constants, and the supercell's stability, 8 runs: 1 to 2 s each on 4 vCPUs (AMD EPYC, Intel Xeon).", "r²SCAN force constants in VASP, 3 runs (216 atoms): 1,184 to 1,676 s each on 32 vCPUs (Intel Xeon).", "the change in the force constants, matched between the supercells, 3 runs: 1 to 2 s each on 4 vCPUs (Intel Xeon).", "the T-matrix, and the Boltzmann equation in phono3py, 3 runs: 258 to 549 s each on 16 vCPUs (AMD EPYC).", "the scattering's phase shifts, for any resonances, 3 runs: 74 to 94 s each on 16 vCPUs (AMD EPYC, Intel Xeon).", "HSE06 relaxation in VASP (64 atoms): 363 s on 16 vCPUs (Intel Xeon).", "HSE06 single point, with the orbitals' phases, in VASP (64 atoms): 184 s on 16 vCPUs (Intel Xeon).", "HSE06 force constants in VASP (64 atoms): 2,512 s on 16 vCPUs (Intel Xeon).", "PBEsol relaxation in VASP (64 atoms): 168 s on 16 vCPUs (AMD EPYC).", "PBEsol force constants in VASP (64 atoms): 458 s on 16 vCPUs (AMD EPYC)."]}